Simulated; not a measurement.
{"formula": "AuCl", "space_group": "I4_1/amd", "property": "point defect", "of": {"defect": "O on Cl's site"}, "method": {"name": "DD-RSH-CAM supercell at one k-point, with the atoms held where r²SCAN+rVV10 left them after a search in PBEsol, and corrected for its size", "program": "VASP 6.6.1, with our DFT code for the band gap and the permittivities, and pydefect 0.10.1 for the correction", "known_error": "Four deep acceptors' levels were 0.4 to 1.2 eV deeper than measured."}, "notes": ["Charges from +1 to −1 were calculated, in a supercell of 48 atoms whose images lie 10.9 Å apart. There, at one mean-value k-point, away from Γ, VASP relaxed nine defect structures with PBEsol, and then, with r²SCAN+rVV10, the best at each charge that the defect held. A relaxation stops, often at its first step in the second functional, once it is predicted to gain under 4 meV more in the first or 8 meV in the second, and that gain is counted. One that runs out of steps may have up to 50 meV left. The size correction (after Kumagai and Oba) uses a static permittivity of 5.6 to 5.7 by axis.", "Only the nearest neighbours are listed, so longer bonds may be left out.", "The remaining notes are on the crystal's structure and ground state.", "In our tests on compounds of Rh, Ir, Pd, Pt or Au with oxygen or a halogen, the gap in r²SCAN+rVV10 was typically 30 to 50% narrower than HSE06's, which may itself be too wide.", "With spin–orbit coupling a gap in r²SCAN+rVV10 is usually too narrow, so it needn't be nearer the real one than the gap without."], "caution": "Some of these results are doubtful; see the notes after them.", "structure": {"origin_choice": 2, "cell": {"a": 6.723, "c": 8.588}, "sites": [["Au", "8c", 0, 0, 0], ["Cl", "8e", 0, 0.25, 0.1844]], "relaxed_in": "r²SCAN+rVV10", "starting_structure": "a calculated one from the Materials Project"}, "values": {"host_band_gap_eV": 3.03, "stable_charges": [0, -1], "transition_levels": [{"charges": "0/-1", "above_valence_band_eV": 1.82, "below_conduction_band_eV": 1.21}]}, "ground_state": {"method": "r²SCAN+rVV10", "program": "our DFT code", "energy_above_hull_meV_per_atom": 9, "magnetic_order": "none"}, "notes_on_the_results": {"notes": ["VASP then ran DD-RSH-CAM on three of the defect's structures and on the perfect cell, with the atoms held. Those are the states that were stable in r²SCAN or might become so, and the hybrid hasn't tested any other charge. The valence-band top is the perfect cell's highest level, moved by r²SCAN's step from its k-point to the true top, and the gap of 3.0 eV is DD-RSH-CAM's by our DFT code. These values leave out spin–orbit coupling, which narrows the ground state's gap by 0.36 eV. DD-RSH-CAM's share of exact exchange falls from 100% at short range to 19% at long range, which is the inverse of the crystal's electronic permittivity, and is half way between at 0.4 Å. Where a band edge is made of d levels whose shell isn't full, DD-RSH-CAM's gap can be far too wide: by 1 to 3 eV in the monoxides from MnO to NiO (Liu et al., 2020, J. Phys.: Condens. Matter 32, 015502). In our tests it is 0.7 eV too wide in TiO₂, whose shell is empty, and in LiCoO₂, whose cobalt has no moment, it is 6.5 eV where HSE06 gives 4.2.", "As the Fermi level rises through the gap, the defect's charge goes from 0 to −1. (0/−1) lies 1.82 eV above the valence-band top and 1.21 eV below the conduction-band bottom. No positive state was found to be stable in the gap.", "Counting from the valence-band top, the study from r²SCAN+rVV10's energies, in HSE06's gap of 2.1 eV, has (0/−1) at 0.91 eV. That puts (0/−1) 1.24 eV below HSE06's conduction-band bottom.", "At a charge of −1, it has 2 Au at 1.97 Å, where Cl had 2 Au at 2.31 Å. At a charge of 0, with one unpaired electron and 86% of the atoms' spin on one O, it has 2 Au at 1.97 Å, where Cl had 2 Au at 2.31 Å, and lies 0.3 Å off the site.", "At a charge of 0, DD-RSH-CAM leaves a force of 0.7 eV/Å, net of any in the perfect cell, on an atom, so that state might gain up to some tenths of an eV by relaxing."]}, "run_times": {"this_property": ["Our DFT code, r²SCAN DFPT permittivity and Born charges with their ground state (8 atoms, 72 k-points, 6×6×6 k-mesh for the density and further k-points of its own for the field's response): 85 s on 4 vCPUs (AMD EPYC).", "Our DFT code, RPA@r²SCAN dielectric matrix at one q-point with its ground state (8 atoms, 4 k-points, 810 empty bands, 150 eV screening cutoff): 9 s on 16 vCPUs (AMD EPYC).", "Our DFT code, DD-RSH-CAM single point (8 atoms, 75 k-points): 25 s on 16 vCPUs (AMD EPYC).", "Our DFT code, DD-RSH-CAM's screened stand-in single point with band energies (8 atoms, 75 k-points, bands at 1 k-point): 30 s on 16 vCPUs (AMD EPYC).", "Our DFT code, r²SCAN single point, 2 runs (8 atoms): 6 s (75 k-points) and 8 s (192 k-points) on 4 vCPUs (AMD EPYC).", "Our DFT code, r²SCAN single point with band energies, 2 runs (8 atoms, 75 k-points): 6 s (bands at 3 k-points) and 9 s (bands at 59 k-points) on 4 vCPUs (AMD EPYC).", "Our DFT code, HSE06 single point with band energies (8 atoms, 75 k-points, bands at 1 k-point): 33 s on 16 vCPUs (AMD EPYC).", "Our DFT code, r²SCAN single point with band energies (8 atoms, 5×5×5 k-mesh, bands at 4 k-points): 6 s on 4 vCPUs (AMD EPYC).", "Our DFT code, r²SCAN DFPT Γ-point phonons, permittivity and Born charges with their ground state (8 atoms, 72 k-points, 6×6×6 k-mesh for the density and further k-points of its own for the field's response): 42 s on 16 vCPUs (AMD EPYC).", "pydefect, finite-size charge corrections, 11 runs: 2 to 3 s each on 4 vCPUs, summing to 24 s.", "Its runs, timed or not, include those on the perfect crystal, and the semilocal search for the defect's structures."]}}